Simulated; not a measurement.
{"formula": "Ba2MgGa2P4", "space_group": "C2/m", "property": "point defect", "of": {"defect": "P vacancy", "site": ["P", "4i", 0.4794, 0, 0.2307]}, "method": {"name": "DD-RSH-CAM supercell at one k-point, with the atoms held where r²SCAN left them after a search in PBEsol, and corrected for its size", "program": "VASP 6.6.1, with our DFT code for the band gap and the permittivities, and pydefect 0.10.1 for the correction", "known_error": "Seven anion vacancies' levels were 0.2 eV from measured ones on average."}, "caution": "Some of these results are doubtful; see the notes after them.", "values": {"host_band_gap_eV": 0.97, "stable_charges": null, "transition_levels": [{"charges": "+3/+1", "above_valence_band_eV": 0.36, "below_conduction_band_eV": 0.61}, {"charges": "+1/0", "above_valence_band_eV": null, "below_conduction_band_eV": null}]}, "structure": {"cell": {"a": 15.57, "b": 3.944, "c": 7.37, "beta": 108.85}, "sites": [["Ba", "4i", 0.1223, 0, 0.5443], ["Mg", "2a", 0, 0, 0], ["Ga", "4i", 0.3335, 0, 0.0152], ["P", "4i", 0.214, 0, 0.1839], ["P", "4i", 0.4794, 0, 0.2307]], "relaxed_in": "r²SCAN", "starting_structure": "a calculated one from the Alexandria database"}, "ground_state": {"method": "r²SCAN", "program": "our DFT code", "energy_above_hull_meV_per_atom": 72, "magnetic_order": "none"}, "notes_on_the_results": {"notes": ["Charges from +3 to +1 were calculated, in a supercell of 54 atoms whose images lie 10.6 Å apart. There, at one mean-value k-point, away from Γ, VASP relaxed eight defect structures with PBEsol, and then, with r²SCAN, the best at each charge that the defect held. A relaxation stops, often at its first step in the second functional, once it is predicted to gain under 4 meV more in the first or 8 meV in the second, and that gain is counted. One that runs out of steps may have up to 50 meV left. The size correction (after Kumagai and Oba) uses a static permittivity of 18 to 36 by axis. Of two sites it is on the one that is lowest at a charge of +3, by 1.32 eV in PBEsol. Its other charges were started only there, and on another site its levels may differ.", "VASP then ran DD-RSH-CAM on two of the defect's structures and on the perfect cell, with the atoms held. Those are the states that were stable in r²SCAN or might become so, and the hybrid hasn't tested any other charge. The valence-band top is the perfect cell's highest level, moved by r²SCAN's step from its k-point to the true top, and the gap of 1.0 eV is DD-RSH-CAM's by our DFT code. DD-RSH-CAM's share of exact exchange falls from 100% at short range to 10% at long range, which is the inverse of the crystal's electronic permittivity, and is half way between at 0.4 Å.", "The study in r²SCAN has these doubts. No charge more negative than +1 was calculated. The defect may rearrange again to take more carriers, so which of those are stable isn't known. The hybrid ran only on its structures, so a level beside a charge of 0 isn't settled here either.", "As the Fermi level rises through the gap, the defect's charge seems to go from +3 to +1, then 0. (+3/+1) lies 0.36 eV above the valence-band top and 0.61 eV below the conduction-band bottom. It takes more than one electron at once, and there the charge +2 lies at most 0.36 eV higher (which is what a free hole adds to the charge of +1), so the size of any negative U isn't known. (+1/0) is shallow: no supercell had that charge, and a hydrogen-like model with a calculated band mass of 0.45 free-electron masses binds it by roughly 0.011 eV. No negative state was found to be stable in the gap.", "Counting from the valence-band top, the study from r²SCAN's energies, in HSE06's gap of 0.9 eV, has (+3/+1) at 0.32 eV; (+1/0) shallow, about 0.011 eV from the conduction-band bottom by a hydrogen-like model. That puts (+3/+1) 0.60 eV below HSE06's conduction-band bottom. Not all of that study's levels are settled.", "At a charge of +3, its nearest Ga (at first 2.31 Å away) moves about 0.4 Å inwards, and its 2 nearest Mg (at first 2.69 Å away) move about 0.25 Å outwards, and two P have formed a bond of 2.33 Å. At a charge of +1, its nearest Ga (at first 2.31 Å away) moves about 0.4 Å inwards, and its 2 nearest Mg (at first 2.69 Å away) move about 0.25 Å outwards.", "No run was made at a charge of 0, so a deeper state there isn't ruled out. No run was made at a negative charge, since the search stops where PBEsol shows no level of the defect's own for more electrons, so such a state isn't ruled out.", "The remaining notes are on the crystal's structure and ground state.", "At its size, the gap in r²SCAN is typically 20 to 40% too narrow, by our tests, and can be under half the real one."]}, "run_times": {"this_property": ["Our DFT code, r²SCAN DFPT permittivity and Born charges with their ground state (9 atoms, 135 k-points, 450-point k-mesh for the density and further k-points of its own for the field's response): 1.7 min on 16 vCPUs (AMD EPYC).", "Our DFT code, RPA@r²SCAN dielectric matrix at one q-point with its ground state (9 atoms, 4 k-points, 893 empty bands, 150 eV screening cutoff): 21 s on 16 vCPUs (Intel Xeon).", "Our DFT code, DD-RSH-CAM single point (9 atoms, 80 k-points): 96 s on 16 vCPUs (Intel Xeon).", "Our DFT code, DD-RSH-CAM's screened stand-in single point with band energies (9 atoms, 80 k-points, bands at 5 k-points): 2.9 min on 16 vCPUs (AMD EPYC).", "Our DFT code, r²SCAN single point (9 atoms, 48 k-points): 11 s on 4 vCPUs (AMD EPYC).", "Our DFT code, HSE06 single point with band energies (9 atoms, 80 k-points, bands at 5 k-points): 2.4 min on 16 vCPUs (AMD EPYC).", "Our DFT code, r²SCAN single point with band energies (9 atoms, 96 k-points, bands at 4 k-points): 13 s on 4 vCPUs (AMD EPYC).", "Our DFT code, r²SCAN DFPT Γ-point phonons, permittivity and Born charges with their ground state (9 atoms, 135 k-points, 450-point k-mesh for the density and further k-points of its own for the field's response): 72 s on 16 vCPUs (AMD EPYC).", "pydefect, finite-size charge corrections, 12 runs: 2 s each on 4 vCPUs, summing to 24 s.", "Its runs, timed or not, include those on the perfect crystal, and the semilocal search for the defect's structures."]}}